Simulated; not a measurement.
{"formula": "C11H13N5NiOS4", "space_group": "P2_1", "property": "spin–orbit splittings at the band edges", "method": {"name": "r²SCAN with spin–orbit coupling", "program": "dft", "known_error": "In our tests on 11 semiconductors with no atom heavier than tellurium, r²SCAN's split-off energies were typically 5% under the measured ones (in Carrier and Wei, arXiv:cond-mat/0403409), while its gaps are usually too narrow, and its spin splittings have had only one test against measurement (Sakano et al., arXiv:1205.3005)."}, "notes": ["The bands, and so the gap, were made self-consistent with spin–orbit coupling, with no atom moved.", "Coordinates of k are in the reciprocal axes of the conventional cell."], "caution": "Some of these results are doubtful; see the notes after them.", "values": {"r²SCAN_gap_without_the_coupling_eV": 1.23, "r²SCAN_gap_with_the_coupling_eV": 1.2, "valence_top_at": "near k = (0.5, 0, −0.33)", "conduction_bottom_at": "near k = (0.27, 0, −0.56)", "valence_spin_splitting_meV": 10, "valence_spin_splitting_coefficient_α_eV_Å": 0.09, "conduction_spin_splitting_meV": 0}, "structure": {"cell": {"a": 6.475, "b": 9.875, "c": 12.609, "beta": 107.97}, "sites": [["Ni", "2a", 0.1738, 0.0005, 0.3794], ["C", "2a", 0.0186, 0.4087, 0.0877], ["C", "2a", 0.067, 0.4876, 0.1818], ["C", "2a", 0.0706, 0.2137, 0.1912], ["C", "2a", 0.1274, 0.2907, 0.2923], ["C", "2a", 0.232, 0.7089, 0.4731], ["C", "2a", 0.2891, 0.7935, 0.5694], ["C", "2a", 0.3035, 0.519, 0.5839], ["C", "2a", 0.3598, 0.5962, 0.679], ["C", "2a", 0.4596, 0.0248, 0.8284], ["C", "2a", 0.4937, 0.2657, 0.8627], ["C", "2a", 0.5412, 0.6104, 0.9903], ["O", "2a", 0.4373, 0.9036, 0.8492], ["N", "2a", 0.0191, 0.2727, 0.0917], ["N", "2a", 0.1214, 0.4266, 0.2826], ["N", "2a", 0.24, 0.575, 0.4815], ["N", "2a", 0.3517, 0.7327, 0.67], ["N", "2a", 0.4677, 0.1283, 0.8972], ["H", "2a", -0.0208, 0.4556, 0.0061], ["H", "2a", 0.066, 0.5971, 0.1817], ["H", "2a", 0.1634, 0.485, 0.3573], ["H", "2a", 0.3567, 0.3279, 0.8671], ["H", "2a", 0.3081, 0.4096, 0.5884], ["H", "2a", 0.3893, 0.6464, 0.9314], ["H", "2a", 0.3912, 0.7946, 0.7414], ["H", "2a", 0.4114, 0.5542, 0.762], ["H", "2a", 0.4721, 0.057, 0.7474], ["H", "2a", 0.4364, 0.0035, 0.0228], ["H", "2a", 0.3243, 0.169, 0.0216], ["H", "2a", 0.5008, 0.2655, 0.7774], ["H", "2a", 0.3553, 0.8082, 0.0824], ["S", "2a", 0.0722, 0.0393, 0.2024], ["S", "2a", 0.1504, 0.7864, 0.3441], ["S", "2a", 0.2006, 0.2136, 0.4189], ["S", "2a", 0.2765, 0.9644, 0.556]], "relaxed_in": "r²SCAN+rVV10", "starting_structure": "a measured one from the Crystallography Open Database"}, "ground_state": {"method": "r²SCAN+rVV10", "program": "dft", "energy_above_hull_meV_per_atom": 189, "magnetic_order": "none"}, "notes_on_the_results": {"notes": ["r²SCAN's gap with the coupling, 1.20 eV, is well under HSE06's with spin–orbit coupling, 2.14, which can make the spin splittings many times too large.", "Without the coupling, neither edge is a threefold level that lies clear of the other bands, so no split-off energy is given.", "Spins at the valence edge: the band's two branches lie 10 meV apart. The edge lies 0.087 Å⁻¹ from the zone-boundary point k = (0.5, 0, −0.5), where time reversal makes them meet, and 3.5 meV higher than the band there. Near that point they part by 2αk, with a linear coefficient α of 0.09 eV Å across [3 0 −2] and next to nothing along it. The spins mix Rashba's pattern with a radial one. Their component along any one axis makes up at most 90% of their squared length, with each direction of k weighted by its splitting squared. But the spin–orbit field that splits the branches keeps less to one axis than the spins do, since they follow it more fully along some axes than along others. The field's share, which is the largest α² over the sum of α² along α's three principal axes, is 51%, and counts as the overall share. Rashba's pattern makes up 19% of the spins' squared length, with the same weights.", "Spins at the conduction edge: the band's two branches lie within 1 meV of each other. The edge is a valley away from the k-points at which time reversal makes them meet, so it has no linear coefficient.", "The remaining notes are on the crystal's structure and ground state.", "Its volume ends 5% smaller than in the measured structure from which it began. The calculation leaves out thermal and zero-point expansion.", "In our tests on crystals of molecules, so narrow a gap in r²SCAN+rVV10 was typically 40 to 50% narrower than HSE06's."]}, "run_times": {"this_property": ["r²SCAN single point, 2 runs (70 atoms): 10 s (16 k-points) and 21 s (60 k-points) on 16 vCPUs (AMD EPYC).", "r²SCAN single point with band energies, 3 runs (70 atoms, 16 k-points): from 27 s (bands at 10 k-points) to 73 s (bands at 59 k-points) on 16 vCPUs (Intel Xeon), summing to 2.5 min.", "r²SCAN+SOC single point with band energies (70 atoms, 16 k-points, with a search for the band edges over many further k-points): 2.6 min on 16 vCPUs (AMD EPYC).", "Together these used 90 vCPU-minutes."]}}